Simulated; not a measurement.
{"formula": "Pt5Ag3", "space_group": "Amm2", "property": "plasma frequency and Fermi velocity", "method": {"name": "r²SCAN", "program": "The DFT code and BoltzTraP2 26.3.1", "known_error": "In our tests on 28 metals, its plasma frequencies missed the measured ones by 13% in the median and were mostly too high, most of all in the magnets Fe and FeSn, at 1.7 and 2.6 times the measured."}, "notes": ["BoltzTraP2 interpolated the bands from 1818 irreducible k-points. The sums over the Fermi surface are at 300 K, without spin–orbit coupling. The plasma frequency is Drude's, unscreened. All electrons are taken to have one mean free path λ, which isn't calculated. Correlations that make electrons heavier are left out."], "values": {"plasma_frequency_eV": 4.77, "rms_fermi_velocity_1e5_m_per_s": 4.01, "resistivity_times_mean_free_path_1e-16_ohm_m2": 10.3, "lowest_plasma_frequency_eV": 3.96, "highest_plasma_frequency_eV": 6.01, "resistivity_times_mean_free_path_along_best_axis_1e-16_ohm_m2": 6.68, "resistivity_times_mean_free_path_along_worst_axis_1e-16_ohm_m2": 15.6}, "structure": {"cell": {"a": 2.778, "b": 16.082, "c": 5.684}, "sites": [["Pt", "2a", 0, 0, 0], ["Pt", "4d", 0, 0.2472, 0.469], ["Pt", "4e", 0.5, 0.1298, 0.218], ["Ag", "2a", 0, 0, 0.4806], ["Ag", "4e", 0.5, 0.1226, 0.7272]], "relaxed_in": "r²SCAN", "starting_structure": "a calculated one from the Alexandria database"}, "ground_state": {"method": "r²SCAN", "program": "dft", "energy_above_hull_meV_per_atom": 26, "magnetic_order": "none"}, "notes_on_the_results": {"notes": ["The plasma frequency is 6.01 eV along a, 4.07 along c and 3.96 along b, with a root mean square of 4.77. On their own k-mesh, these sums have 0.86 states per eV and atom at the Fermi level.", "The resistivity times λ is 6.68 × 10⁻¹⁶ Ω m² along a, 13.1 along b and 15.6 along c, with a harmonic mean of 10.3."]}, "run_times": {"this_property": ["r²SCAN single point with band energies (8 atoms, 352 k-points, bands at 113 k-points): 34 s on 4 vCPUs (AMD EPYC).", "r²SCAN single point with band energies, 7 runs (8 atoms, 352 k-points): from 19 s (bands at 281 k-points) to 46 s (bands at 909 k-points) on 16 vCPUs (AMD EPYC), summing to 3.3 min.", "BoltzTraP2, band interpolation and Boltzmann transport, 4 runs (8 atoms, 10 bands): from 15 s (684 irreducible k-points) to 41 s (1,818 irreducible k-points) on 4 vCPUs (AMD EPYC), summing to 97 s.", "Together these used 62 vCPU-minutes."]}}